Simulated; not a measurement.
{"formula": "Ta2PdS6", "space_group": "C2/m", "property": "Bader charges", "method": {"name": "r²SCAN+rVV10, with Bader's analysis of the density", "program": "our DFT code", "known_error": "In our tests on over 100 crystals, our DFT code's and VASP's mean charges of an element differed by 0.01 e in the median, and by about 0.3 e at most, in perchlorates, where our DFT code's match a calculation with all the electrons."}, "notes": ["Sites are numbered by element in the order of the structure's list, and are given only where an element's atoms differ by 0.05 e or more.", "A Bader charge is not an oxidation state: in a salt it's usually smaller, and in an alloy it also counts how the atoms share the space.", "Our own script averages the atoms' charges, and gives any maximum of the density on a bond between two like atoms of a non-metal or metalloid to those atoms.", "Electrons between the atoms, as in an electride, count as an atom's unless the density has a maximum there.", "The values leave out spin–orbit coupling."], "caution": "The crystal's structure or ground state is in some doubt; see the notes after the results.", "structure": {"cell": {"a": 11.893, "b": 3.279, "c": 9.992, "beta": 115.71}, "sites": [["Pd", "2a", 0, 0, 0], ["Ta", "4i", 0.3151, 0, 0.7059], ["S", "4i", 0.0128, 0, 0.241], ["S", "4i", 0.2172, 0, 0.1277], ["S", "4i", 0.3397, 0, 0.4592]], "relaxed_in": "r²SCAN+rVV10", "starting_structure": "a measured one from the Crystallography Open Database"}, "values": {"mean_charges_e": {"Pd": 0.3, "Ta": 2.11, "S": -0.76}, "charges_of_unlike_sites_e": {"S1": -0.71, "S2": -0.71, "S3": -0.85}, "mean_basin_volumes_Å3": {"Pd": 17.2, "Ta": 11.7, "S": 22.5}}, "ground_state": {"method": "r²SCAN+rVV10", "program": "our DFT code", "energy_above_hull_meV_per_atom": 0, "magnetic_order": "none"}, "notes_on_the_results": {"notes": ["The remaining notes are on the crystal's structure and ground state.", "The ground state's bands, in r²SCAN+rVV10, touch or overlap only slightly, and that functional can close a real gap."]}, "run_times": {"this_property": ["Our DFT code, r²SCAN+rVV10 single point with Bader charges (9 atoms, 525 k-points): 9 s on 16 vCPUs (AMD EPYC)."]}}